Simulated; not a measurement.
{"formula": "Ti3GeO8", "space_group": "C222", "property": "point defect", "of": {"defect": "O vacancy", "site": ["O", "4h", 0, 0.301, 0.5]}, "method": {"name": "DD-RSH-CAM supercell at one k-point, with the atoms held where r²SCAN left them after a search in PBEsol, and corrected for its size", "program": "Our DFT code for the hybrid's energies, with VASP 6.6.1 for the search and the defect's orbitals, our DFT code for the band gap and the permittivities, and pydefect 0.10.1 for the correction", "known_error": "Seven anion vacancies' levels were 0.2 eV from measured ones on average. Those checks against measurement, and any on this hybrid's levels in the notes, took its energies from VASP, and weren't repeated with our DFT code's, which are used here."}, "notes": ["The remaining notes are on the crystal's structure and ground state.", "The gap in r²SCAN is typically 20 to 30% too narrow, by our tests."], "caution": "Some of these results are doubtful; see the notes after them.", "values": {"host_band_gap_eV": 5.08, "stable_charges": [2, 1, 0], "further_charges_may_be_stable": true, "transition_levels": [{"charges": "+2/+1", "above_valence_band_eV": 4.46, "below_conduction_band_eV": 0.62}, {"charges": "+1/0", "above_valence_band_eV": 5.02, "below_conduction_band_eV": 0.06}]}, "structure": {"cell": {"a": 5.296, "b": 9.565, "c": 5.297}, "sites": [["Ti", "2a", 0, 0, 0], ["Ti", "4k", 0.25, 0.25, 0.7498], ["Ge", "2c", 0.5, 0, 0.5], ["O", "4g", 0, 0.2047, 0], ["O", "4h", 0, 0.301, 0.5], ["O", "8l", 0.2472, 0.4593, 0.7456]], "relaxed_in": "r²SCAN", "starting_structure": "a calculated one from the Alexandria database"}, "ground_state": {"method": "r²SCAN", "program": "our DFT code", "energy_above_hull_meV_per_atom": 30, "magnetic_order": "none"}, "notes_on_the_results": {"notes": ["Charges from +2 to 0 were calculated, in a supercell of 72 atoms whose images lie 9.6 Å apart. There, at one mean-value k-point, away from Γ, VASP relaxed eight defect structures with PBEsol, and then, with r²SCAN, the best at each charge that the defect held. A relaxation stops, often at its first step in the second functional, once it is predicted to gain under 4 meV more in the first or 8 meV in the second, and that gain is counted. One that runs out of steps may have up to 50 meV left. The size correction (after Kumagai and Oba) uses a static permittivity of 21 to 34 by axis. Of three sites it is on the one that is lowest at a charge of +2, by 0.15 and 0.79 eV in PBEsol. Its other charges were started only there, and on another site its levels may differ.", "VASP then ran DD-RSH-CAM on three of the defect's structures and on the perfect cell, with the atoms held. Those are the states that were stable in r²SCAN or might become so, and the hybrid hasn't tested any other charge. The valence-band top is the perfect cell's highest level, moved by r²SCAN's step from its k-point to the true top, and the gap of 5.1 eV is DD-RSH-CAM's by our DFT code. DD-RSH-CAM's share of exact exchange falls from 100% at short range to 18% at long range, which is the inverse of the crystal's electronic permittivity, and is half way between at 0.3 Å. Where a band edge is made of d levels whose shell isn't full, DD-RSH-CAM's gap can be far too wide: by 1 to 3 eV in the monoxides from MnO to NiO (Liu et al., 2020, J. Phys.: Condens. Matter 32, 015502). In our tests it is 0.7 eV too wide in TiO₂, whose shell is empty, and in LiCoO₂, whose cobalt has no moment, it is 6.5 eV where HSE06 gives 4.2. Our DFT code then ran each of VASP's DD-RSH-CAM supercells again, with its own PAW files, starting from VASP's spins, and sought no other spin. The hybrid's energies and forces, the potentials for its size corrections and the perfect cell's levels are all our DFT code's. VASP's runs give only the shapes and heights of the defect's orbitals, which decide whether a state counts, and the atoms' shares of the spin.", "As the Fermi level rises through the gap, the defect's charge goes from +2 to +1, then 0. (+2/+1) lies 4.46 eV above the valence-band top and 0.62 eV below the conduction-band bottom. (+1/0) lies 5.02 eV above the valence-band top and 0.06 eV below the conduction-band bottom. No negative state was found to be stable in the gap.", "Counting from the valence-band top, the study from r²SCAN's energies, in HSE06's gap of 4.0 eV, has (+2/0) at 3.72 eV. That puts (+2/0) 0.24 eV below HSE06's conduction-band bottom.", "At a charge of +2, its nearest Ge (at first 1.90 Å away) moves about 0.2 Å outwards, and its 2 nearest Ti (at first 1.93 Å away) move about 0.25 Å outwards. At a charge of +1, with one unpaired electron and 87% of the atoms' spin on one Ti, its nearest Ge (at first 1.90 Å away) moves about 0.2 Å outwards, and its 2 nearest Ti (at first 1.93 Å away) move about 0.25 Å outwards. At a charge of 0, its nearest Ge (at first 1.90 Å away) moves about 0.25 Å inwards, and its 2 nearest Ti (at first 1.93 Å away) move about 0.1 Å outwards.", "At a charge of +1, DD-RSH-CAM leaves a force of 1.5 eV/Å, net of any in the perfect cell, on an atom, so that state might gain up to some tenths of an eV by relaxing.", "No run was made at a negative charge, since the search stops where PBEsol shows no level of the defect's own for more electrons, so such a state isn't ruled out."]}, "run_times": {"this_property": ["Our DFT code, r²SCAN DFPT permittivity and Born charges with their ground state (12 atoms, 5×5×5 k-mesh, further k-points of its own for the field's response): 22 s on 4 vCPUs (Intel Xeon 6975P-C).", "Our DFT code, RPA@r²SCAN dielectric matrix at one q-point with its ground state (12 atoms, 6 k-points, 1,204 empty bands, 150 eV screening cutoff): 60 s on 16 vCPUs (AMD EPYC).", "Our DFT code, DD-RSH-CAM single point (12 atoms, 90 k-points): 37 s on 16 vCPUs (AMD EPYC).", "Our DFT code, DD-RSH-CAM's screened stand-in single point with band energies (12 atoms, 90 k-points, bands at 4 k-points): 1.7 min on 16 vCPUs (AMD EPYC).", "Our DFT code, r²SCAN single point (12 atoms, 72 k-points): 13 s on 4 vCPUs (Intel Xeon Platinum 8259CL).", "Our DFT code, HSE06 single point with band energies (12 atoms, 90 k-points, bands at 4 k-points): 68 s on 16 vCPUs (AMD EPYC).", "Our DFT code, r²SCAN single point with band energies (12 atoms, 162 k-points, bands at 4 k-points): 10 s on 4 vCPUs (AMD EPYC 9R45).", "Our DFT code, r²SCAN DFPT Γ-point phonons, permittivity and Born charges with their ground state (12 atoms, 5×5×5 k-mesh, further k-points of its own for the field's response): 3.0 min on 4 vCPUs (Intel Xeon Platinum 8488C).", "pydefect, finite-size charge corrections, 14 runs: 2 to 6 s each on 4 vCPUs, summing to 43 s.", "Our DFT code, DD-RSH-CAM single point of a supercell, 4 runs (1 k-point): from 5.1 min (71 atoms) to 23 min (71 atoms, spin-polarised) on 4 vCPUs (Intel Xeon), summing to 40 min.", "Its runs, timed or not, include those on the perfect crystal, and the semilocal search for the defect's structures."]}}